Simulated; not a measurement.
{"material": "amorphous Ta₃₇La₃₆Hf₂₇ oxide", "nominal_atomic_percent": {"Hf": 8.99, "La": 11.98, "O": 66.72, "Ta": 12.31}, "how_its_cells_were_made": "The learned potential PET-MAD-S 1.6 cooled 6 melts of about 99 atoms (starting temperature 4400 to 4500 K) at 97 to 99 K/ps, with its pressure corrected to DFT's, to 45% of their starting temperature, and then to 300 K in a few ps. VASP, in r²SCAN+rVV10 without spin, then relaxed each glass's atoms and volume at 0 K. Springs kept the hot anions from pairing. So fast a quench leaves more disorder than a real glass has, and the composition may really crystallise or unmix.", "cell": "Number 2 of 6. One cell's values scatter about the glass's.", "atoms_in_the_cell": {"Hf": 9, "La": 12, "O": 66, "Ta": 12}, "structure": {"method": "A learned potential's quench, last relaxed in r²SCAN+rVV10 by our DFT code.", "cubic_cell_side_angstrom": 11.222, "positions_angstrom": {"Hf": [[7.11, 4.72, 7.56], [2.76, 0.42, 6.43], [9.9, 1.98, 6.11], [4.78, 2.56, 8.77], [3.34, 2.53, 1.03], [1.32, 1.47, 3.84], [4.27, 6.23, 8.38], [1.52, 7.33, 5.92], [8.34, 5.12, 11.04]], "La": [[7.38, 4.1, 3.3], [10.87, 2.95, 1.13], [9.26, 10.1, 10.56], [2.29, 9.0, 9.16], [4.81, 6.44, 1.66], [5.33, 7.57, 5.25], [11.03, 7.41, 1.84], [1.41, 3.38, 7.8], [6.8, 1.16, 6.06], [6.87, 1.78, 0.2], [10.28, 6.76, 8.53], [4.09, 3.95, 5.23]], "O": [[8.33, 0.92, 9.62], [6.77, 3.18, 9.36], [2.94, 8.42, 4.76], [3.32, 7.23, 6.98], [3.75, 10.21, 7.65], [5.81, 2.72, 4.34], [5.76, 0.7, 8.37], [6.27, 8.15, 3.0], [10.87, 0.62, 11.18], [7.11, 9.54, 9.36], [10.55, 2.2, 8.26], [2.49, 10.76, 10.72], [4.45, 2.01, 10.67], [5.6, 3.23, 7.01], [8.23, 0.05, 1.23], [6.72, 0.45, 3.54], [6.27, 9.88, 6.46], [8.34, 2.47, 2.04], [9.68, 4.92, 4.13], [7.7, 7.92, 5.14], [0.82, 5.15, 9.3], [5.07, 8.2, 8.76], [0.08, 0.74, 5.48], [1.87, 5.2, 5.86], [9.03, 3.15, 10.89], [9.35, 7.24, 3.57], [4.19, 10.63, 2.74], [8.28, 6.57, 7.28], [10.61, 1.15, 2.85], [0.82, 3.53, 3.32], [0.28, 9.17, 11.08], [9.79, 5.33, 1.04], [5.98, 7.89, 0.24], [1.18, 5.85, 0.81], [11.04, 3.62, 6.04], [8.84, 10.23, 3.83], [8.24, 2.86, 7.17], [1.2, 10.73, 7.54], [1.08, 9.79, 2.33], [10.67, 6.32, 6.12], [5.25, 2.02, 1.81], [8.52, 7.14, 10.28], [0.87, 6.55, 3.9], [8.91, 8.62, 1.47], [2.23, 11.01, 4.47], [3.14, 1.75, 7.93], [1.7, 3.18, 11.01], [8.83, 4.69, 8.95], [1.01, 7.72, 7.83], [0.04, 8.92, 5.59], [3.16, 6.7, 10.11], [5.03, 5.62, 3.86], [10.08, 9.31, 8.3], [3.17, 8.07, 2.03], [1.73, 1.21, 1.67], [6.84, 4.94, 1.07], [3.58, 4.34, 8.82], [2.18, 2.25, 5.61], [5.45, 5.76, 6.8], [6.23, 5.9, 9.27], [7.6, 4.98, 5.51], [4.54, 0.69, 5.38], [3.63, 4.5, 0.8], [3.29, 2.28, 3.26], [9.15, 0.16, 6.74], [8.61, 1.98, 4.59]], "Ta": [[8.87, 2.59, 9.02], [0.3, 4.84, 4.59], [4.94, 1.07, 3.47], [8.09, 8.62, 3.17], [8.87, 6.41, 5.4], [6.72, 7.71, 9.87], [2.77, 9.45, 3.18], [10.74, 10.23, 6.79], [8.73, 0.75, 2.93], [1.06, 10.83, 0.61], [5.61, 10.07, 8.1], [2.15, 5.12, 10.71]]}}, "density": {"method": "The volume that VASP's r²SCAN+rVV10 gave after the learned potential's quench.", "known_error": "It was 4% from the measured density (root mean square) in 45 oxide glasses and dense films.", "g_per_cm3": 7.64}, "thermal_conductivity": {"method": "Calculated by the harmonic theory of Allen and Feldman, in r²SCAN+rVV10 without spin, by our plane-wave PAW DFT code. That relaxed the cell's atoms again at its volume, to 0.003 eV/Å, and found its force constants by perturbation theory, at 500 eV and Γ. They were interpolated to 4×4×4 wavevectors, with the long-ranged forces of the Born charges. A mode's diffusivity sums its couplings to the others by the heat flux, and we gave that sum's delta function a Gaussian's standard deviation of 1 meV, which is four spacings of the lower half of the modes. The modes have Bose–Einstein statistics, and the structure is frozen at every temperature. Anharmonicity, the long free paths of sound waves, any electrons' heat and a film's interfaces are left out.", "known_error": "It usually reads low, and it failed its check on films. For about 55 bulk oxide glasses at room temperature, it gave a median 0.8 of the measured value, and 0.65 to 1.1 for eight in ten. About a quarter of those were measured as diffusivities, which we multiplied by our own heat capacities. For 19 oxide and nitride films the median was 0.8 too, but that range was 0.5 to 1.6, and it predicted the changes between one laboratory's films no better than assuming none. In–Zn and In–Ga–Zn oxides read 0.45 to 0.75, and no oxide of Hf or Zr could be checked. Other temperatures are nearly unchecked, and the cold values can be much lower still, as Si₃N₄'s was at 100 K.", "at_300_k_w_per_m_k": 0.677, "along_x_y_and_z_at_300_k_w_per_m_k": [0.708, 0.642, 0.682], "by_temperature_w_per_m_k": {"100 K": 0.367, "150 K": 0.487, "200 K": 0.573, "250 K": 0.634, "300 K": 0.677, "400 K": 0.731, "500 K": 0.761, "600 K": 0.779}}, "dielectric_response": {"method": "Perturbation theory in r²SCAN+rVV10 by our DFT code, on a shifted 2×2×2 mesh, with the ions' part from the harmonic modes at Γ. One soft mode can dominate that part in a cell.", "known_error": "These weren't themselves checked against measurements. In 356 oxide cells both constants were a median 2% above those of a method in VASP, whose static constant erred by about 25% against measured oxides. That one was 1.6 to 1.8 times too high for five of nine films with much La or Zr, and only 0.4 to 0.6 of the four highest measured constants, those of Nb₂O₅, SrTa₂O₆, LaLuO₃ and a bismuth borate.", "electronic_dielectric_constant": 4.16, "static_dielectric_constant": 19.2, "mean_born_charges_e": {"Hf": 5.0, "La": 4.3, "O": -2.45, "Ta": 5.4}}, "run_times": ["r²SCAN+rVV10 relaxation, perturbation theory with a field and Allen–Feldman sums in our DFT code (99 atoms): 789 s on 16 vCPUs (AMD EPYC)."]}